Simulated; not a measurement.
{"formula": "Fe7Al12", "space_group": "P-1", "property": "altermagnetism and spin splitting", "method": {"name": "r²SCAN", "program": "dft", "known_error": "Its classing of a given order agreed with a second analysis for all 137 antiferromagnets in our tests, so it is as sure as the calculated order and structure."}, "notes": ["In the calculated order, spins are parallel out to 3.18 Å, and opposed in all of the Fe3–Fe3 pairs at 3.24 Å and in none of the Fe1–Fe4 pairs at 4.12 Å. An element's sites are numbered as they come in the structure. The real crystal's pattern can be another.", "The remaining notes are on the crystal's structure and ground state.", "r²SCAN puts the magnetic metals Cr, Fe and Co too low in energy beside many of their compounds, so one that has been made can seem unstable, most of all where that element is among its competing phases.", "r²SCAN can give a metal moments that are too large, or that the real one lacks, and can choose the wrong order."], "values": {"is_altermagnet": false, "largest_spin_moment_within_a_sphere_μB": 2.4}, "structure": {"cell": {"a": 4.83, "b": 6.363, "c": 8.789, "alpha": 89.24, "beta": 73.76, "gamma": 83.15}, "sites": [["Fe", "1a", 0, 0, 0], ["Fe", "2i", 0.1058, 0.3411, 0.119], ["Fe", "2i", 0.2467, 0.5212, 0.5894], ["Fe", "2i", 0.4426, 0.8435, 0.4222], ["Al", "2i", 0.1187, 0.1875, 0.4759], ["Al", "2i", 0.1812, 0.295, 0.8249], ["Al", "2i", 0.2502, 0.8793, 0.7102], ["Al", "2i", 0.2882, 0.5462, 0.3013], ["Al", "2i", 0.3511, 0.9818, 0.1643], ["Al", "2i", 0.3445, 0.6609, 0.9653]], "relaxed_in": "r²SCAN", "starting_structure": "a calculated one from the Materials Project"}, "ground_state": {"method": "r²SCAN", "program": "dft", "energy_above_hull_meV_per_atom": 23, "magnetic_order": "antiferromagnetic"}, "notes_on_the_results": {"notes": ["It isn't an altermagnet, since a translation takes one spin's atoms to the other's, which makes the two spins' bands the same at every k-point. None of the orders that were searched is one.", "The remaining notes are on the crystal's structure and ground state.", "Against the structure on which the magnetic orders were first compared, the lowest one's relaxation shifts atoms by up to 0.10 Å."]}}